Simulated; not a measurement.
{"formula": "C4H12AlN", "space_group": "P2_1/c", "property": "Bader charges", "method": {"name": "r²SCAN+rVV10, with Bader's analysis of the density", "program": "our DFT code", "known_error": "In our tests on over 100 crystals, our DFT code's and VASP's mean charges of an element differed by 0.01 e in the median, and by about 0.3 e at most, in perchlorates, where our DFT code's match a calculation with all the electrons."}, "notes": ["Sites are numbered by element in the order of the structure's list, and are given only where an element's atoms differ by 0.05 e or more.", "A Bader charge is not an oxidation state: in a salt it's usually smaller, and in an alloy it also counts how the atoms share the space.", "Our own script averages the atoms' charges, and gives any maximum of the density on a bond between two like atoms of a non-metal or metalloid to those atoms.", "The remaining notes are on the crystal's structure and ground state.", "In a crystal of molecules, the gap in r²SCAN+rVV10 was typically 35 to 45% narrower than by G₀W₀ in our tests."], "values": {"mean_charges_e": {"N": -1.59, "H": -0.11, "Al": 2.36, "C": 0.14}, "charges_of_unlike_sites_e": {"H1": 0.02, "H2": -0.74, "H3": 0.01, "H4": 0.01, "H5": -0.74, "H6": 0.01, "H7": 0.03, "H8": 0.02, "H9": 0.02, "H10": -0.01, "H11": 0.01, "H12": 0.02, "C1": 0.32, "C2": -0.03, "C3": 0.32, "C4": -0.03}, "mean_basin_volumes_Å3": {"N": 12.4, "H": 8.5, "Al": 5.5, "C": 8.9}}, "structure": {"cell": {"a": 7.145, "b": 12.754, "c": 6.946, "beta": 86.08}, "sites": [["N", "4e", 0.134, 0.0052, 0.1347], ["H", "4e", 0.0405, 0.6301, 0.7839], ["H", "4e", 0.0998, 0.6871, 0.415], ["H", "4e", 0.1373, 0.1877, 0.3518], ["H", "4e", 0.1247, 0.5322, 0.9334], ["H", "4e", 0.266, 0.5152, 0.2283], ["H", "4e", 0.2556, 0.1408, 0.0116], ["H", "4e", 0.3395, 0.6835, 0.9057], ["H", "4e", 0.3779, 0.2163, 0.3005], ["H", "4e", 0.3119, 0.1056, 0.4413], ["H", "4e", 0.369, 0.6674, 0.653], ["H", "4e", 0.4188, 0.0547, 0.1036], ["H", "4e", 0.4549, 0.571, 0.8086], ["Al", "4e", 0.1167, 0.5636, 0.3851], ["C", "4e", 0.1513, 0.5715, 0.7944], ["C", "4e", 0.2756, 0.1528, 0.3181], ["C", "4e", 0.2792, 0.0891, 0.1332], ["C", "4e", 0.3404, 0.6258, 0.7897]], "relaxed_in": "r²SCAN+rVV10", "starting_structure": "a measured one from the Crystallography Open Database"}, "ground_state": {"method": "r²SCAN+rVV10", "program": "our DFT code", "energy_above_hull_meV_per_atom": 216, "magnetic_order": "none"}, "notes_on_the_results": {"notes": ["The remaining notes are on the crystal's structure and ground state.", "Its volume ends 10% smaller than in the measured structure from which it began. The calculation leaves out thermal and zero-point expansion."]}, "run_times": {"this_property": ["Our DFT code, r²SCAN+rVV10 single point with Bader charges (72 atoms, 64 k-points): 27 s on 16 vCPUs (AMD EPYC)."]}}